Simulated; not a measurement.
{"formula": "ScZr2In", "space_group": "I4/mmm", "property": "magnetic ground state among collinear orders", "method": {"name": "r²SCAN", "program": "dft", "known_error": "On metals with no moment on V to Ni or in an f shell in our tests, it told rightly whether a magnet has a net moment or is an antiferromagnet in 4 of 7, gave moments to 7 of 18 that have no magnetic order, and made weak magnets' moments several times too large. Its competing phases and elements may have used any of our builds. Put on one zero, their energies agreed within 0.13 meV per atom in nine of ten, but about one magnetic run in fifty ended in another state."}, "notes": ["The moments are spins alone, and a site's is that within a sphere whose radius is about 0.4 of its atom's shortest bond."], "caution": "Some of these results are doubtful; see the notes after them.", "values": {"magnetic_order": "antiferromagnetic", "kind_of_order_is_decided_in_this_method": true, "net_moment_μB_per_formula_unit": 0.0, "site_moments_μB": {"Sc": [0.26, -0.26]}, "list_of_orders": [{"order": "the ground state's order (spins opposed in all of the Sc–Sc pairs at 5.66 Å)", "energy_meV_per_magnetic_atom": -12.4}, {"order": "parallel spins (0.1 μB on Sc)", "energy_meV_per_magnetic_atom": 0}, {"order": "no moments", "energy_meV_per_magnetic_atom": 1.8}]}, "structure": {"cell": {"a": 4.367, "c": 9.447}, "sites": [["Sc", "2a", 0, 0, 0], ["Zr", "4d", 0, 0.5, 0.25], ["In", "2b", 0, 0, 0.5]], "relaxed_in": "r²SCAN", "starting_structure": "a calculated one from the Alexandria database"}, "ground_state": {"method": "r²SCAN", "program": "dft", "energy_above_hull_meV_per_atom": 30}, "notes_on_the_results": {"notes": ["By their coarse meshes of k-points, the list's energies can be several meV off.", "Spins are parallel out to 4.37 Å, and opposed in all of the Sc–Sc pairs at 5.64 Å and in none at 6.18 Å. The spins form alternating (001) layers, 4.7 Å apart. DFT often gives a metal weak moments that the real one lacks, so this one's may not be real.", "This is the lowest state found from eight collinear starts. The list's distances and energies, per Sc, are from rougher runs with fewer k-points, on the structure relaxed from parallel spins. With the two compared states relaxed and with the full k-points, this state lies 14.0 meV per Sc below parallel spins."]}}